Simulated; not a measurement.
{"step": "H in the O vacancy → the vacancy + H on a nearby anion, in a cell of charge +1", "site": "a vacancy of O", "place": "0.7 Å into the orthorhombic Hf₀.₅Zr₀.₅O₂ from interface 1, orthorhombic Hf₀.₅Zr₀.₅O₂(100) under amorphous SiO₂", "stack": "orthorhombic Hf₀.₅Zr₀.₅O₂(100) on amorphous SiO₂", "series": ["the reactions of one O vacancy (at O137, a vacancy of O) in a stack of orthorhombic Hf₀.₅Zr₀.₅O₂(100) on amorphous SiO₂, by the reagent", "the step H in the O vacancy → the vacancy + H on a nearby anion, in a cell of charge +1, at the O vacancy of orthorhombic Hf₀.₅Zr₀.₅O₂ in a stack of orthorhombic Hf₀.₅Zr₀.₅O₂(100) on amorphous SiO₂, by its depth at interface 1, orthorhombic Hf₀.₅Zr₀.₅O₂(100) under amorphous SiO₂", "H in the O vacancy → the vacancy + H on a nearby anion, in a cell of charge +1, at the vacancy that O137 leaves in a stack of orthorhombic HfO₂(100) on amorphous SiO₂, and in stacks of the same bonding, by the share of Zr among Hf and Zr"], "model": "The clean cell has 261 atoms and is 11.3 × 11.3 Å in the plane. It repeats 13 Å of orthorhombic Hf₀.₅Zr₀.₅O₂ and 13 Å of amorphous SiO₂, with no vacuum. The periodic stack has 13 Å of orthorhombic Hf₀.₅Zr₀.₅O₂(100), at its own lattice, and 13 Å of amorphous SiO₂, with two abrupt interfaces and no hydrogen. The crystal's longest axis is normal to the interfaces, so it is polarised along them, and not across them. The glass was melted and quenched between the crystal's faces, with springs to keep the crystal whole, on the learned potential NEP89, and then annealed on the learned potential PET-MAD, while a restraint kept the layers from polarising along the normal. This one was chosen from 8 that r²SCAN relaxed, by their energies, gaps, built-in fields and odd coordinations. It was made with Hf, of which Zr then replaced half, in an ordered pattern. r²SCAN aged it by keeping whichever of 252 local disturbances lowered it, and relaxed its atoms and its period. It is one model of many possible local structures.", "method": "Plane-wave PAW DFT in our DFT code, with waves that fade out about a cutoff of 510 eV and end at 561, the one k-point (¼, ¼, ¼) and 0.01 eV of Gaussian smearing. A model of springs sketched routes for this step, with its possible partners and the sides from which they meet. A learned potential followed those, and proposed 2 routes. The meta-GGA r²SCAN took a single point at each one's top, and relaxed the ends of the lowest 1, with all atoms free in a fixed lattice. It ran a climbing-image nudged elastic band of five inner images on 1 of them. The screened hybrid HSE06 then relaxed that route's ends and band again. The values in the double range-separated hybrid HISS are single points on HSE06's structures. A charge's periodic images are removed by this study's own solution of Komsa and Pasquarello's model for layered dielectrics. A band edge is the bulk's in the same functional, lined up by the potential in its layer. Every functional's start, top and end were solved with a search for lower electronic states. This is one step at one site of one model, and another mechanism can be lower. The energies have no vibrations, tunnelling or temperature.", "known_errors": "Against 10 measured activation energies of H₂'s reaction with dangling bonds and of the H's loss, with zero-point terms, HSE06 was 0.35 eV off on average (16% of their size). That missed our marks, but beat predicting no change between like cases. The others' mean misses were: HISS 0.36 eV (17%), r²SCAN 0.39 eV (18%). At the Si and Ge of a channel, its barriers counted from H₂ in the gas were on average 0.33 eV too low (21%), and its energies to free an H atom 0.48 eV too high (18%). Some of the measured barriers count from H₂ dissolved in the oxide, which could move that first error by 0.1 eV (6%) either way. Those are all in Si, SiGe, SiC or SiO₂, and no other material's, passivant's or step's energy was checked. In 162 cases drawn at random, a wider search from another seed found a top over 0.1 eV lower in r²SCAN for 11, by up to 1.05 eV (65% of its barrier). In 124 cases, VASP's r²SCAN barrier on the same structures differed by 0.01 eV on average (0.9%).", "conventions": "The reaction energy is the end's less the start's. Each is this route's own local minimum, with the reactants or the products side by side, and their lowest form can lie well under it. Atoms keep their numbers in the clean stack, but for added ones and the site's own H, which follow those, and z runs across the layers. Each near atom is given in one periodic image, so a bond may cross the cell's edge. An IAO charge is an atom's charge in our DFT code's intrinsic atomic orbitals. This thin cell's gap is wider than the bulk's, so it can hold a carrier on atoms that it would leave in a thick layer.", "bonds_in_HSE06": {"broken": ["Zr45–H262", "Hf49–H262"], "formed": ["O229–H262"]}, "barrier_eV": {"HSE06": 2.99, "HISS": 3.15, "r²SCAN": 3.06}, "reverse_barrier_eV": {"HSE06": 0.41, "HISS": 0.47, "r²SCAN": 0.41}, "reaction_energy_eV": {"HSE06": 2.58, "HISS": 2.68, "r²SCAN": 2.65}, "agreement_of_the_functionals": {"spread_of_the_barrier": "0.16 eV, or 5% of HSE06's barrier", "all_give_the_reaction_energy_one_sign": true}, "paths": {"HSE06": {"distance_along_it_angstrom": [0.0, 0.66, 1.38, 2.12, 2.81, 3.36, 4.0], "uncorrected_energy_eV": [0.0, 0.23, 1.59, 2.97, 2.7, 2.59, 2.54], "lengths_angstrom": {"Zr45–H262": [2.0, 1.96, 2.12, 2.61, 2.99, 3.48, 4.0], "Hf49–H262": [2.04, 1.96, 1.95, 2.2, 2.59, 2.78, 2.84], "O229–H262": [2.44, 2.25, 1.71, 1.03, 0.98, 0.97, 0.97]}}, "r²SCAN": {"distance_along_it_angstrom": [0.0, 0.7, 1.42, 2.15, 2.79, 3.35, 3.95], "uncorrected_energy_eV": [0.0, 0.27, 1.75, 3.03, 2.76, 2.65, 2.61], "lengths_angstrom": {"Zr45–H262": [2.0, 1.95, 2.15, 2.62, 2.99, 3.48, 3.96], "Hf49–H262": [2.04, 1.96, 1.94, 2.22, 2.59, 2.78, 2.83], "O229–H262": [2.45, 2.23, 1.67, 1.03, 0.99, 0.97, 0.97]}}}, "hydrogen's_vibrations_in_r²SCAN": {"moving_atoms_with_all_others_held": ["H262"], "harmonic_modes_per_cm": {"start": [868, 1016, 1456], "top": ["587i", 1358, 2491], "end": [463, 978, 3560]}, "zero_point_energy_to_add_eV": {"barrier": {"H": 0.032, "D": 0.022}, "reverse_barrier": {"H": -0.071, "D": -0.051}, "reaction_energy": {"H": 0.103, "D": 0.073}}}, "rates": {"about": "Estimates as (kT/h) exp(−barrier/kT), with any zero-point term above, and with no entropy or tunnelling. They are for atoms that already lie as at that end, so the supply of a reactant isn't in them. A barrier under 0.15 eV has none, nor has a path with no top between its ends, or an end that is held or that lies over a dip. The isotope ratio is from the harmonic partition functions of the modes above. An error of 0.1 eV is a factor of 18 at 125 °C, and of 6 at 400 °C.", "forward at 125 °C": {"log10_per_second": {"HSE06": -25.3, "HISS": -27.4, "r²SCAN": -26.2}, "spread_in_decades": 2.1, "rate_over_that_with_D_for_every_moving_H": 0.9}, "forward at 400 °C": {"log10_per_second": {"HSE06": -9.5, "HISS": -10.7, "r²SCAN": -10.0}, "spread_in_decades": 1.2, "rate_over_that_with_D_for_every_moving_H": 1.1}, "reverse at 125 °C": {"log10_per_second": {"HSE06": 8.6, "HISS": 7.9, "r²SCAN": 8.6}, "spread_in_decades": 0.7, "rate_over_that_with_D_for_every_moving_H": 2.2}, "reverse at 400 °C": {"log10_per_second": {"HSE06": 10.6, "HISS": 10.2, "r²SCAN": 10.6}, "spread_in_decades": 0.4, "rate_over_that_with_D_for_every_moving_H": 1.8}}, "electrons_in_HSE06": {"gap of orthorhombic Hf₀.₅Zr₀.₅O₂, eV": 5.57, "start": {"iao_charges": {"H262": -0.33, "Zr45": 1.55, "Hf49": 1.58, "O229": -0.83}, "localised orbitals over the valence edge of orthorhombic Hf₀.₅Zr₀.₅O₂": [{"eV": -0.03, "spin": "both", "filling": 1.0, "largest_shares": {"H262": 0.27, "O229": 0.15}}]}, "top": {"iao_charges": {"H262": 0.28, "Zr45": 1.29, "Hf49": 1.33, "O229": -0.81}, "localised orbitals over the valence edge of orthorhombic Hf₀.₅Zr₀.₅O₂": [{"eV": 3.59, "spin": "both", "filling": 1.0, "largest_shares": {"Zr45": 0.25, "H262": 0.21, "Hf49": 0.2, "O229": 0.06}}]}, "end": {"iao_charges": {"H262": 0.42, "Zr45": 1.28, "Hf49": 1.31, "O229": -0.79}, "localised orbitals over the valence edge of orthorhombic Hf₀.₅Zr₀.₅O₂": [{"eV": 3.75, "spin": "both", "filling": 1.0, "largest_shares": {"Zr45": 0.33, "Hf49": 0.3}}]}}, "ends_in_HSE06": {"start": [{"atom": "H262", "bonds_angstrom": {"Zr45": 2.002, "Hf49": 2.038}, "bond_angles_degrees": [126.6]}, {"atom": "Zr45", "bonds_angstrom": {"H262": 2.002, "O100": 2.051, "O117": 2.081, "O127": 2.131, "O134": 2.158, "O101": 2.182, "O225": 2.213}}, {"atom": "Hf49", "bonds_angstrom": {"O229": 1.984, "H262": 2.038, "O126": 2.071, "O132": 2.109, "O115": 2.193, "O205": 2.372, "O106": 2.606, "O250": 2.681}}, {"atom": "O229", "bonds_angstrom": {"Si176": 1.603, "Hf49": 1.984}, "bond_angles_degrees": [141.4]}], "end": [{"atom": "H262", "bonds_angstrom": {"O229": 0.968}}, {"atom": "Zr45", "bonds_angstrom": {"O100": 2.065, "O127": 2.128, "O117": 2.13, "O134": 2.193, "O225": 2.292, "O101": 2.419}}, {"atom": "Hf49", "bonds_angstrom": {"O126": 2.033, "O115": 2.054, "O132": 2.156, "O205": 2.336, "O229": 2.371, "O106": 2.551}}, {"atom": "O229", "bonds_angstrom": {"H262": 0.968, "Si176": 1.67, "Hf49": 2.371}, "bond_angles_degrees": [109.0, 114.3, 129.2]}]}, "near_atoms_in_HSE06_angstrom": {"start": {"H262": [0.09, -1.33, -1.13], "O229": [0.88, 0.08, 0.7], "Si176": [0.09, -0.79, 1.79], "Hf49": [1.69, -0.07, -1.11], "O225": [-2.12, 0.62, -0.42], "O244": [-1.47, -1.02, 1.4], "Zr45": [-1.71, -0.95, -1.92], "O126": [0.41, 1.13, -2.21], "O138": [0.75, -2.27, 1.84], "O250": [1.73, 2.52, -0.4], "O256": [0.02, -0.13, 3.28], "O132": [3.44, 0.69, -0.2], "O205": [2.82, -1.93, -0.18], "O235": [-1.4, 1.94, 2.66], "Si159": [0.47, -3.58, 0.98], "Si175": [3.07, 2.16, 0.46], "O100": [-0.57, -0.91, -3.63], "O115": [2.05, -1.49, -2.74], "O135": [-1.01, -3.83, 0.42], "O196": [1.16, -3.81, -0.54], "O127": [-1.69, -3.05, -2.31], "O193": [3.01, 2.32, 2.08], "O106": [3.29, 0.77, -2.99], "Hf50": [-0.59, -4.45, -1.5], "O105": [0.94, -3.88, -3.09]}, "top, those over 0.1 Å from the start": {"H262": [0.0, 0.0, 0.0], "O229": [0.69, 0.16, 0.74], "Si176": [0.01, -0.81, 1.9], "Hf49": [1.74, -0.16, -1.35], "Zr45": [-1.57, -0.95, -1.86], "O126": [0.52, 1.22, -2.26], "O250": [1.7, 2.71, -0.36], "O256": [-0.03, -0.13, 3.37], "O132": [3.3, 0.72, -0.22]}, "end, those over 0.1 Å from the start": {"H262": [0.47, 1.14, 0.92], "O229": [0.78, 0.22, 0.87], "Si176": [-0.02, -0.82, 1.9], "Hf49": [1.66, -0.19, -1.29], "O225": [-2.11, 0.68, -0.33], "Zr45": [-1.54, -0.95, -1.84], "O250": [1.6, 2.59, -0.27], "O256": [-0.08, -0.17, 3.38], "O132": [3.31, 0.7, -0.22]}}, "run_times": ["r²SCAN relaxation in our DFT code (261 atoms): 148 s on 16 vCPUs (AMD EPYC).", "r²SCAN single point with a search for lower states in our DFT code, 4 runs (261 atoms): 239 to 670 s each on 16 vCPUs (AMD EPYC).", "sketches of the reaction's routes from a model of springs: 6 s on 2 vCPUs (AMD EPYC).", "searches for saddles and their ends with a learned potential, and not DFT (261 atoms): 23 s on one shared H100.", "r²SCAN single point in our DFT code, 2 runs (261 atoms): 64 to 74 s each on 16 vCPUs (AMD EPYC, Intel Xeon).", "r²SCAN relaxation of a reaction's end in our DFT code, 2 runs (261 atoms): 121 to 267 s each on 16 vCPUs (AMD EPYC, Intel Xeon).", "r²SCAN elastic band in our DFT code (261 atoms): 1,099 s on 16 vCPUs (Intel Xeon).", "HSE06 relaxation in our DFT code (261 atoms): 552 s on 16 vCPUs (AMD EPYC).", "HSE06 single point with a search for lower states in our DFT code, 4 runs (261 atoms): 50 to 66 s each on one H200.", "HSE06 relaxation of a reaction's end in our DFT code (261 atoms): 549 s on 16 vCPUs (Intel Xeon).", "HSE06 relaxation of a reaction's end in our DFT code (261 atoms): 25 s on one H200.", "HSE06 elastic band in our DFT code (261 atoms): 112 s on one H200.", "HISS single point with a search for lower states in our DFT code, 3 runs (261 atoms): 67 to 110 s each on one H200.", "HISS single point with a search for lower states in our DFT code (261 atoms): 76 s on one H100.", "r²SCAN displacements of hydrogen in our DFT code, 3 runs (261 atoms): 212 to 333 s each on 16 vCPUs (AMD EPYC, Intel Xeon)."]}